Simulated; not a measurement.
{"formula": "Y7Mg2Co2", "space_group": "Imm2", "property": "altermagnetism and spin splitting", "method": {"name": "r²SCAN", "program": "dft", "known_error": "Its classing of a given order agreed with a second analysis for all 137 antiferromagnets in our tests, so it is as sure as the calculated order and structure."}, "notes": ["The remaining notes are on the crystal's structure and ground state.", "r²SCAN puts the magnetic metals Cr, Fe and Co too low in energy beside many of their compounds, so one that has been made can seem unstable, most of all where that element is among its competing phases.", "r²SCAN can give a metal moments that are too large, or that the real one lacks, and can choose the wrong order."], "structure": {"cell": {"a": 3.578, "b": 17.261, "c": 9.778}, "sites": [["Y", "2a", 0, 0, 0], ["Y", "4d", 0, 0.1446, 0.4398], ["Y", "4d", 0, 0.3162, 0.6245], ["Y", "4d", 0, 0.3511, 0.2732], ["Mg", "2a", 0, 0, 0.6495], ["Mg", "2b", 0, 0.5, 0.786], ["Co", "4d", 0, 0.239, 0.9143]], "relaxed_in": "r²SCAN", "starting_structure": "a calculated one from the Alexandria database"}, "values": {"is_altermagnet": false, "largest_spin_moment_within_a_sphere_μB": 1.16, "best_other_order_less_best_altermagnet_meV_per_magnetic_atom": -9.0}, "ground_state": {"method": "r²SCAN", "program": "dft", "energy_above_hull_meV_per_atom": 81, "magnetic_order": "antiferromagnetic"}, "notes_on_the_results": {"notes": ["In the calculated order, spins are parallel out to 3.58 Å, and opposed in half of the Co–Co pairs at 5.22 Å and in none at 7.16 Å. The real crystal's pattern can be another.", "It isn't an altermagnet, since a translation takes one spin's atoms to the other's, which makes the two spins' bands the same at every k-point. Of the orders that were searched, the best altermagnet lies 9 meV per Co higher. That compares the best order of each sort on the structure and k-points of the search's rougher runs, and so leaves out what each gains by relaxing."]}}